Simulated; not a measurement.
{"formula": "ZnAl2Te4", "space_group": "I-4", "property": "point defect", "of": {"defect": "V on Zn's site"}, "method": {"name": "r²SCAN+rVV10 supercell at one k-point, searched from several starting structures in PBEsol, corrected for its size, and set against HSE06's band edges", "program": "VASP 6.6.1, with our DFT code for the band edges and the permittivity, and pydefect 0.10.1 for the correction", "known_error": "Twenty-nine levels of Ti to Cu, nearly all in tetrahedral semiconductors, were 0.2 eV from measured ones on average, but both in gaps of over 3.5 eV were 0.8 too high; formation energies were 0.5 eV off for Schottky and Frenkel pairs, nearly all in halides, and a like calculation of neutral oxygen vacancies was 0.8 eV off."}, "notes": ["Charges from +3 to −3 were calculated, in a supercell of 56 atoms whose images lie 12.0 Å apart. There, at one mean-value k-point, away from Γ, VASP relaxed 39 defect structures with PBEsol, and then, with r²SCAN+rVV10, the best at each charge that the defect held. A relaxation stops, often at its first step in the second functional, once it is predicted to gain under 4 meV more in the first or 8 meV in the second, and that gain is counted. One that runs out of steps may have up to 50 meV left. The size correction (after Kumagai and Oba) uses a static permittivity of 9.6 to 9.8 by axis.", "The remaining notes are on the crystal's structure and ground state.", "The gap in r²SCAN+rVV10 is typically 20 to 30% too narrow, by our tests.", "With spin–orbit coupling a gap in r²SCAN+rVV10 is usually too narrow, so it needn't be nearer the real one than the gap without."], "caution": "Some of these results are doubtful; see the notes after them.", "values": {"host_band_gap_eV": 2.44, "stable_charges": [1, 0, -1], "further_charges_may_be_stable": true, "transition_levels": [{"charges": "+1/0", "above_valence_band_eV": 0.85, "below_conduction_band_eV": 1.59}, {"charges": "0/-1", "above_valence_band_eV": 2.12, "below_conduction_band_eV": 0.33}], "formation_energy_with_fermi_level_at_valence_band_top_eV": {"+2": 0.58, "+1": 0.1, "0": 0.96, "-1": 3.08, "-2": 5.82}, "formation_energy_with_fermi_level_in_mid_gap_eV": 0.96, "growth_for_these_energies": {"favours_the_defect": "most", "chemical_potentials_from_elements_at_0_K_eV": {"V": -0.9, "Zn": -0.87}, "in_equilibrium_with": ["solid Al₂Te₃ from the Materials Project", "solid VTe from the Materials Project"]}, "unpaired_electrons": {"+1": 2, "0": 3, "-1": 4}, "capture_of_a_carrier": {"charge_before": 1, "captures": "electron", "zero_phonon_line_eV": 1.59, "relaxation_energy_eV": 0.25, "mean_phonon_energy_meV": 23, "huang_rhys_factor": 10.8, "classical_barrier_to_nonradiative_capture_eV": 1.75, "emission_peak_if_radiative_eV": 1.33, "emission_width_at_300_K_eV": 0.28}}, "structure": {"cell": {"a": 6, "c": 11.829}, "sites": [["Zn", "2a", 0, 0, 0], ["Al", "2b", 0, 0, 0.5], ["Al", "2c", 0, 0.5, 0.25], ["Te", "8g", 0.2349, 0.2617, 0.6328]], "relaxed_in": "r²SCAN+rVV10", "starting_structure": "a calculated one from the Materials Project"}, "ground_state": {"method": "r²SCAN+rVV10", "program": "our DFT code", "energy_above_hull_meV_per_atom": 0, "magnetic_order": "none"}, "notes_on_the_results": {"notes": ["Aligned by the mean electrostatic potential, HSE06's valence-band top lies 0.26 eV below r²SCAN+rVV10's, and its conduction-band bottom 0.15 eV above r²SCAN+rVV10's, whose gap is 2.04 eV with the supercell's settings. These values leave out spin–orbit coupling, which narrows the ground state's gap by 0.27 eV. Unless it is said below, a deep level stays put while those edges move, so its depth changes by that edge's shift.", "At a charge of +1, with two unpaired electrons and 86% of the atoms' spin on one V, it has 4 Te at 2.66 Å, where Zn had 4 Te at 2.65 Å. At a charge of 0, with three unpaired electrons and 93% of the atoms' spin on one V, it has 4 Te at 2.73 Å, where Zn had 4 Te at 2.65 Å. At a charge of −1, with four unpaired electrons and 90% of the atoms' spin on one V, it has 4 Te at 2.73 Å, where Zn had 4 Te at 2.65 Å.", "At a charge of +1 the defect can capture an electron from the conduction-band bottom, which frees 1.59 eV. The atoms then move, by 3.9 amu^½ Å in mass-weighted distance, and give 0.25 eV to phonons, so the emission peaks at 1.33 eV. Of that relaxation, 0.05 eV is the correction for the cell's size, mostly for the ions' polarisation beyond it. The motion and its forces are only those within the cell. By the forces that set off that motion, the phonons' mean energy is 23 meV, and so the Huang–Rhys factor is 11. That makes the band 0.18 eV wide at half its height in the cold, and 0.28 eV at 300 K. The two states' parabolas cross 1.8 eV up, which is the classical barrier to capture without light. Any error in HSE06's gap passes into these energies. Stiff modes rule the phonons' mean energy, so the Huang–Rhys factor is a lower bound. This isn't the light of a transition within V's own d or f shells, which wasn't calculated. In our tests in GaN, this method's emission peaks were 0.15 to 0.9 eV too low.", "Where V has a partly filled d or f shell, its levels are less sure, since r²SCAN misplaces such a shell. At a charge of +3 a state with two unpaired electrons lay lowest in PBEsol, but had some of its charge in a band. So the one that was kept, with no unpaired electrons, may be an excited state, and that charge more stable than it seems.", "With the Fermi level at the valence-band top, the formation energy is 1.28 eV at a charge of +3 and 10.42 eV at −3. By these runs those charges are never stable, and in a larger cell the defect may not keep them.", "At a charge of +2, where it isn't stable, the last carriers may be the band's own, which only so small a cell holds near the defect. Only the nearest neighbours are listed, so longer bonds may be left out. HSE06 often makes so wide a gap too narrow, by a few tenths of an eV or, in the widest, by over 2 eV, so levels may lie further from one edge or both than is given, and one just inside the true gap may be missed. The edges' error also passes into the formation energies of charged states, and of those with a shallow or localised carrier."]}, "run_times": {"this_property": ["Our DFT code, r²SCAN single point, 2 runs (7 atoms): 8 s (4×4×4 k-mesh) and 13 s (200 k-points) on 4 vCPUs (AMD EPYC).", "Our DFT code, r²SCAN single point with band energies, 3 runs (7 atoms): from 8 s (5×5×5 k-mesh, bands at 4 k-points) to 15 s (4×4×4 k-mesh, bands at 62 k-points) on 4 vCPUs (AMD EPYC), summing to 37 s.", "Our DFT code, HSE06 single point with band energies (7 atoms, 4×4×4 k-mesh, bands at 2 k-points): 48 s on 16 vCPUs (AMD EPYC).", "Our DFT code, r²SCAN DFPT Γ-point phonons, permittivity and Born charges with their ground state (7 atoms, 75 k-points, 7×7×7 k-mesh for the density and further k-points of its own for the field's response): 44 s on 16 vCPUs (AMD EPYC).", "pydefect, finite-size charge corrections, 44 runs: 2 to 3 s each on 4 vCPUs (AMD EPYC), summing to 97 s.", "Its runs, timed or not, include those on the perfect crystal, and any on an element, but not those behind its hull of competing phases."]}}